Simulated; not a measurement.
{"material": "amorphous In₇₉Sn₁₅Zn₆ oxide", "family": "amorphous oxide semiconductors", "design": {"base": "In", "second": "Sn", "second_percent": 15, "third": "Zn", "third_percent": 6, "fourth": null, "fourth_percent": 0}, "nominal_atomic_percent": {"In": 31.04, "O": 60.71, "Sn": 5.89, "Zn": 2.36}, "method": "One cell of this glass, which learned potentials quenched from the melt and DFT then relaxed. One cell's values scatter about the glass's. Springs kept the hot anions from pairing. So fast a quench leaves more disorder than a real glass has, and the composition may really crystallise or unmix. VASP then calculated the cells in r²SCAN+rVV10 at one k-point, without spin. A cell counts as relaxed if no force is over 0.15 eV/Å. A learned potential proposes how the ions follow a strain or a field, and directions in which it slides are pinned. That can leave one cell's modulus a fifth too high. The moduli are Voigt's averages, an upper bound. Neighbours are counted within 1.32 times the cation's usual distance to its three nearest anions, and their means are over the cations. The mean bond length averages each kind of bond's median. The formation energy is from the elements' crystals and molecules, whose runs had their own cutoff and k-meshes, with no correction. The electrons' responses are plain r²SCAN's. ε∞ is from our DFT code, by perturbation theory on a 3×3×3 mesh, with the cells as VASP had relaxed them. The ions' part of κ is VASP's, with Born charges from a finite field at one k-point. The spectrum is VASP's, of independent electrons on a 3×3×3 mesh, with the empty bands raised by HSE06's shift. Tauc's line is fitted where α is 30,000 to 200,000 per cm, and no gap is given where it ends well below the cells' lowest transitions. The index is at 633 nm, from our DFT code's ε∞, with that spectrum's dispersion.", "check_against_measurements": {"summary": "Against measurements on dense films and bulk glasses of oxides and oxynitrides, this method's mean error, and its root-mean-square error in a change, were: density 1% low and 5% (45 cases); Young's modulus 18% low and 21% (29 cases); index 1% high and 3% (34 cases); dielectric constant κ 3% low and 37% (76 cases); Tauc gap 13% low and 23% (31 cases, and 1 with no value). Over amorphous materials of all sorts, they were 1% high and 2% for 50 bond lengths, and 1% high and 13% for 53 coordination numbers. No formation energy or thermal conductivity was compared. Those cases had ε∞ from VASP's finite field at one k-point, so the index and κ with our DFT code's ε∞ haven't been compared with measurements.", "properties": {"density": {"bar": "met", "least_change_taken_as_resolved": "12%"}, "Young's modulus": {"bar": "missed, with an error in a change of 21% (23% among films), against a bar of 11% and 64% for predicting no change", "least_change_taken_as_resolved": "26%"}, "refractive index": {"bar": "missed, with an error in a change of 4.1% among films, against a bar of 3.5% and 19% for predicting no change", "least_change_taken_as_resolved": "7%"}, "dielectric constant κ": {"bar": "missed, with an error in a change of 37% (45% among films), against a bar of 15% and 90% for predicting no change", "least_change_taken_as_resolved": "57%"}, "mean bond length": {"bar": "missed, with an error in a change of 2.7% among films, against a bar of 2% and 22% for predicting no change", "least_change_taken_as_resolved": "4%"}, "mean coordination number": {"bar": "missed, with an error in a change of 13% (15% among films), against a bar of 10% and 69% for predicting no change", "least_change_taken_as_resolved": "17%"}}}, "atoms_in_the_cell": {"In": 32, "O": 62, "Sn": 6, "Zn": 2}, "density_g_per_cm3": 6.843, "youngs_modulus_gpa": 104.251, "mean_coordination": 5.625, "mean_bond_length_angstrom": 2.143, "formation_energy_ev_per_atom": -1.762, "static_dielectric_constant": 15.713, "refractive_index": 2.224, "bulk_modulus_gpa": 109.274, "shear_modulus_gpa": 38.871, "electronic_dielectric_constant": 4.584, "hse06_gap_between_levels_at_gamma_ev": 1.929, "failures": [], "structure_from_the_learned_potential": {"cubic_cell_side_angstrom": 11.026, "positions_angstrom": {"In": [[6.453, 0.723, 9.303], [10.878, 9.42, 2.791], [9.679, 8.236, 5.483], [8.232, 7.033, 2.188], [9.687, 1.0, 9.814], [7.429, 5.712, 5.35], [0.09, 6.635, 0.374], [7.463, 9.136, 7.6], [8.908, 6.443, 8.796], [2.566, 4.299, 2.096], [3.909, 8.762, 8.131], [5.121, 2.685, 4.157], [5.33, 8.024, 4.618], [4.681, 10.823, 1.902], [4.247, 2.926, 7.666], [1.579, 1.406, 4.197], [0.481, 3.566, 9.289], [3.166, 7.635, 2.13], [2.037, 8.446, 5.467], [10.649, 1.777, 1.773], [8.732, 4.099, 0.254], [2.111, 9.893, 10.996], [1.194, 6.591, 7.976], [3.407, 5.753, 10.326], [5.821, 4.899, 2.225], [5.878, 8.714, 10.545], [1.807, 0.657, 7.451], [9.694, 1.005, 6.656], [5.787, 5.819, 8.235], [3.303, 2.137, 10.585], [8.653, 3.197, 4.135], [7.268, 1.381, 1.28]], "O": [[2.008, 10.585, 5.423], [5.979, 10.991, 0.184], [6.68, 0.04, 2.768], [10.036, 7.948, 9.681], [10.918, 0.161, 8.107], [8.332, 10.315, 9.397], [9.8, 2.582, 8.258], [2.114, 2.284, 8.82], [9.922, 5.549, 1.793], [0.37, 8.248, 6.982], [10.55, 3.924, 4.137], [4.99, 2.173, 9.459], [6.777, 4.074, 4.077], [1.386, 2.715, 2.562], [5.585, 2.716, 1.955], [6.662, 9.256, 5.572], [10.199, 5.17, 10.098], [8.94, 9.328, 3.757], [4.119, 8.97, 0.737], [7.584, 1.316, 7.611], [8.781, 2.772, 2.038], [8.942, 10.046, 6.392], [0.451, 4.776, 7.623], [4.567, 7.322, 9.454], [4.078, 4.547, 3.518], [2.28, 9.806, 8.859], [8.85, 1.249, 4.76], [7.326, 5.467, 0.962], [4.341, 9.628, 3.589], [2.426, 3.969, 0.02], [3.631, 3.539, 5.792], [1.458, 5.354, 4.965], [0.036, 10.225, 10.553], [7.874, 2.232, 10.375], [3.383, 7.199, 4.178], [9.985, 8.149, 1.404], [8.666, 4.123, 6.151], [5.428, 6.301, 6.033], [6.505, 6.749, 3.428], [5.678, 9.838, 8.637], [1.457, 6.098, 2.091], [1.578, 8.867, 1.678], [6.098, 3.908, 7.188], [1.657, 6.872, 10.004], [2.874, 6.925, 6.848], [4.052, 9.107, 6.141], [4.116, 5.92, 1.244], [7.666, 4.817, 9.112], [2.988, 0.573, 0.8], [7.059, 7.513, 8.934], [0.219, 0.34, 3.08], [0.643, 1.942, 6.008], [3.813, 0.909, 6.999], [8.457, 7.105, 6.785], [7.516, 8.454, 0.717], [9.161, 6.49, 4.195], [3.627, 1.217, 3.785], [5.954, 0.942, 5.176], [9.142, 0.223, 0.913], [0.409, 7.909, 4.2], [3.959, 4.834, 8.596], [10.712, 2.503, 10.889]], "Sn": [[11.012, 5.795, 3.555], [7.888, 3.279, 7.821], [4.196, 10.935, 5.271], [7.593, 10.713, 4.515], [3.47, 5.478, 5.356], [9.164, 9.39, 0.004]], "Zn": [[0.373, 3.899, 5.913], [0.138, 9.345, 8.667]]}}, "structure_relaxed_by_dft": {"cubic_cell_side_angstrom": 11.016, "positions_angstrom": {"In": [[6.445, 0.729, 9.288], [10.863, 9.423, 2.788], [9.663, 8.205, 5.475], [8.228, 7.037, 2.2], [9.677, 1.006, 9.797], [7.414, 5.681, 5.348], [0.099, 6.628, 0.376], [7.465, 9.146, 7.595], [8.902, 6.443, 8.783], [2.576, 4.295, 2.083], [3.908, 8.751, 8.112], [5.105, 2.682, 4.161], [5.325, 8.015, 4.617], [4.663, 10.821, 1.899], [4.235, 2.926, 7.66], [1.569, 1.428, 4.204], [0.508, 3.569, 9.305], [3.166, 7.64, 2.138], [2.019, 8.439, 5.461], [10.632, 1.777, 1.782], [8.752, 4.093, 0.259], [2.11, 9.869, 10.972], [1.205, 6.595, 7.987], [3.422, 5.759, 10.313], [5.812, 4.898, 2.219], [5.877, 8.724, 10.532], [1.81, 0.653, 7.464], [9.694, 1.003, 6.645], [5.789, 5.822, 8.211], [3.328, 2.159, 10.606], [8.651, 3.186, 4.125], [7.252, 1.384, 1.268]], "O": [[1.996, 10.578, 5.429], [5.967, 10.98, 0.178], [6.67, 0.038, 2.756], [10.028, 7.948, 9.67], [10.903, 0.163, 8.107], [8.315, 10.306, 9.39], [9.805, 2.595, 8.256], [2.123, 2.267, 8.837], [9.927, 5.526, 1.787], [0.353, 8.221, 6.974], [10.565, 3.881, 4.117], [4.997, 2.193, 9.455], [6.767, 4.056, 4.062], [1.408, 2.694, 2.524], [5.535, 2.71, 1.926], [6.663, 9.246, 5.574], [10.195, 5.184, 10.074], [8.913, 9.292, 3.739], [4.108, 8.958, 0.726], [7.596, 1.302, 7.595], [8.754, 2.763, 2.037], [8.961, 10.021, 6.383], [0.477, 4.776, 7.636], [4.573, 7.319, 9.444], [4.076, 4.554, 3.525], [2.267, 9.791, 8.832], [8.83, 1.238, 4.758], [7.342, 5.451, 0.982], [4.33, 9.613, 3.576], [2.398, 3.989, 11.011], [3.607, 3.53, 5.789], [1.444, 5.362, 4.984], [0.039, 10.229, 10.557], [7.858, 2.233, 10.349], [3.373, 7.196, 4.179], [9.984, 8.135, 1.406], [8.677, 4.101, 6.142], [5.422, 6.293, 6.027], [6.493, 6.745, 3.42], [5.668, 9.841, 8.618], [1.469, 6.095, 2.092], [1.58, 8.883, 1.692], [6.099, 3.897, 7.159], [1.674, 6.895, 10.014], [2.876, 6.929, 6.847], [4.056, 9.096, 6.123], [4.124, 5.917, 1.244], [7.648, 4.819, 9.103], [2.991, 0.562, 0.779], [7.064, 7.521, 8.923], [0.182, 0.355, 3.12], [0.644, 1.94, 6.021], [3.817, 0.909, 6.998], [8.444, 7.067, 6.773], [7.514, 8.434, 0.712], [9.151, 6.452, 4.187], [3.613, 1.218, 3.781], [5.947, 0.932, 5.165], [9.126, 0.218, 0.925], [0.399, 7.902, 4.192], [3.954, 4.838, 8.572], [10.663, 2.536, 10.897]], "Sn": [[11.009, 5.77, 3.55], [7.887, 3.273, 7.82], [4.182, 10.924, 5.266], [7.583, 10.693, 4.5], [3.458, 5.476, 5.356], [9.162, 9.381, 0.005]], "Zn": [[0.348, 3.898, 5.932], [0.126, 9.337, 8.652]]}}, "run_times": ["r²SCAN response to a field in our DFT code, 4 runs (99 to 102 atoms): 30 to 38 s each on one H100."]}